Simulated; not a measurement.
{"what": "The passage of one Ni atom through monolayer 1H-MoS₂ with a 21.8° tilt boundary of pentagons and heptagons, with Mo–Mo bonds.", "series": ["Metals through monolayer 1H-MoS₂ with a 21.8° tilt boundary of pentagons and heptagons, with Mo–Mo bonds (the metal changes)", "Ni through openings in monolayer 1H-MoS₂ (the opening changes)"], "method": "Plane-wave PAW DFT in our DFT code, with a smooth cutoff about 480 eV, Gaussian smearing of 0.01 eV, a dipole correction and a search for lower electronic states at each minimum and top. Structures, and every value that names no other method, are from r²SCAN+rVV10 on Γ alone, at its own lattice constant. The values of HSE06+rVV10, rev-vdW-DF2, RPBE are single points at those structures, and not their own minima or saddles. HSE06's rVV10 has our DFT code's own fitted damping. RPBE has no dispersion. Each value under energies includes the change that r²SCAN+rVV10 gave on a Γ-centred 3×3 k-mesh. The periodic cell is neutral, with one guest, and the sheet free-standing, with no substrate, metal film or field. Energies are static, with no zero-point or thermal terms, and with collinear spin and no spin–orbit coupling.", "search": "The learned potential PET-MAD-S 1.6 proposed the structures: it dropped the atom on up to ten spots of each face (or of one, where they're alike) and put it at 16 random places in the sheet, all within 2.6 Å of the defect's middle, and relaxed 12 ways through, of which 2 had their minima relaxed in DFT. The minima and tops given here were then relaxed in r²SCAN+rVV10, with every atom free and the cell fixed, the tops by a climbing elastic band. The atom was also dropped into the widest channel in r²SCAN+rVV10 itself. The path is the lowest over all those hops, which may be joined through copies by symmetry. Hops that looked far lower than the highest weren't climbed. No path was tried on which the atom stays behind in place of one of the sheet's, so a lower route may exist.", "lab_check": "The barriers are unchecked, as we found no measured one for a metal's passage through a known opening. Against related measurements, mostly on supported sheets or bulk crystals, r²SCAN+rVV10 missed two of our marks. Taking a top under the free atom's energy plus 0.3 eV as passable, it gave 4 of 5 reported outcomes (3 of them inferred with DFT's help), but not the only one that was blocked, Au at bilayer silica. For K on graphene it gave a binding 46% (0.46 eV) stronger, and a height just over 7% lower, than those on graphite, against marks of 25% and 7%. It met our marks on 6 bond lengths in graphene's holes (1.2% off on average; 4 are EXAFS fits of N-doped carbon powders) and on adatoms' sites and magnetism (5 of 6 right, but not Co's site).", "known_errors": "The search can miss a lower path or minimum. A second one, with other random starts and twice the effort, moved 5 of 58 random cases' barriers by over 0.1 eV: one down by 0.4 eV (53%), and four up by 8 to 14%. Another learned potential led DFT to a barrier over 0.1 eV lower in 2 of 27 (by 4 to 5%), and to such a deeper minimum in 1 of 28 (by 7% of its binding). Cells about twice as large moved 10 barriers by 0.05 eV on average (1.5% of their mean, but 45% of the smallest), and their binding energies by up to 7%, though the cases that depend most on the k-mesh weren't among them. In 4 cases VASP, on the same structures, differed by up to 0.02 eV in the barrier (at most 8%) and up to 0.13 eV in the binding energy (29% of that one).", "definitions": "A minimum counts if the guest has pulled none of the sheet's atoms from its place and lies within 3.4 Å of the defect's axis, or else only where no other was found. A landing is the lowest such one that an atom dropped from that side relaxed into, which can lie within the sheet, or at which the proposed paths stopped at over 2.1 Å from the middle on that side, if the way from there has the same top. A barrier is the path's top over that landing, so it leaves out the energy to get away again afterwards. The binding energy is the free atom's and the empty sheet's, less that of the deepest minimum that counts, which needn't lie on the path. A height is over the sheet's middle plane, as that lies about the atom. The solid metal is fcc Ni.", "empty_sheet": {"cell": "Mo40S80", "unstrained_lattice_constant_A": 3.172, "faces_are_alike": true, "widest_straight_channel_radius_to_the_nuclei_A": 2.07, "cell_moment_muB": {"r²SCAN+rVV10": 0.0, "HSE06+rVV10": 0.0, "rev-vdW-DF2": 0.0, "RPBE": 0.0}, "highest_filled_and_lowest_empty_level_from_the_upper_vacuum_eV": {"r²SCAN+rVV10": [-5.43, -5.31], "HSE06+rVV10": [-5.77, -5.17]}, "about": "The cell holds two opposed boundaries, 10.5 Å apart, and its sides were relaxed before the guest came. The second has the other element's like bonds, and the levels can be its."}, "free_atom_moment_muB": {"r²SCAN+rVV10": 2.0, "HSE06+rVV10": 2.0, "rev-vdW-DF2": 2.0, "RPBE": 2.0}, "outcome": "In r²SCAN+rVV10 the cell's moment is 0 μB at the upper landing and 2 at the top, so the barrier assumes that the spin changes freely on the way. In r²SCAN+rVV10 the opening holds the atom 1.5 eV more tightly than the perfect sheet does, so getting away costs more than passing.", "energies": {"barrier_from_above_eV": {"r²SCAN+rVV10": 0.97, "HSE06+rVV10": 0.81, "rev-vdW-DF2": 1.08, "RPBE": 1.11}, "binding_energy_eV": {"r²SCAN+rVV10": 4.79, "HSE06+rVV10": 4.07, "rev-vdW-DF2": 4.84, "RPBE": 3.93}, "top_over_the_free_atom_eV": {"r²SCAN+rVV10": -3.82, "HSE06+rVV10": -3.26, "rev-vdW-DF2": -3.77, "RPBE": -2.82}, "deepest_minimum_over_the_solid_metal_eV": {"r²SCAN+rVV10": 0.05}, "top_over_the_solid_metal_eV": {"r²SCAN+rVV10": 1.03}, "deepest_minimum_over_an_adatom_on_the_perfect_sheet_eV": {"r²SCAN+rVV10": -1.52, "HSE06+rVV10": -1.77, "rev-vdW-DF2": -1.42, "RPBE": -1.29}, "top_over_an_adatom_on_the_perfect_sheet_eV": {"r²SCAN+rVV10": -0.55, "HSE06+rVV10": -0.95, "rev-vdW-DF2": -0.34, "RPBE": -0.17}}, "agreement": {"barrier_from_above": "The 4 functionals span 0.30 eV (31% of r²SCAN+rVV10's value), and agree on the sign.", "binding_energy": "The 4 functionals span 0.91 eV (19% of r²SCAN+rVV10's value), and agree on the sign.", "top_over_the_free_atom": "The 4 functionals span 1.00 eV (26% of r²SCAN+rVV10's value), and agree on the sign."}, "rates": {"about": "log₁₀ of the passages a second of an atom at the upper landing, by Arrhenius's law with an assumed, and not calculated, attempt frequency of 10¹³ per second. It leaves out getting away on the far side, and the atom's leaving by easier ways.", "at_100_C": {"r²SCAN+rVV10": -0.1, "HSE06+rVV10": 2.1, "rev-vdW-DF2": -1.6, "RPBE": -2.0, "spread_in_decades": 4.1}, "at_400_C": {"r²SCAN+rVV10": 5.7, "HSE06+rVV10": 6.9, "rev-vdW-DF2": 4.9, "RPBE": 4.7, "spread_in_decades": 2.2}}, "landing_from_above": {"height_A": 1.09, "nearest_neighbours_A": {"S": [2.16, 2.37, 2.37], "Mo": [2.48, 2.48, 2.58, 2.58]}, "guest_hirshfeld_moment_muB": 0.06, "guest_bader_charge_e": 0.1, "largest_move_of_a_sheet_atom_A": 0.18, "cell_moment_muB": {"r²SCAN+rVV10": 0.0, "HSE06+rVV10": 2.0, "rev-vdW-DF2": 1.5, "RPBE": 0.0}, "highest_filled_and_lowest_empty_level_from_the_upper_vacuum_eV": {"r²SCAN+rVV10": [-5.56, -5.43], "HSE06+rVV10": [-5.79, -5.17]}}, "top_of_the_path": {"height_A": 0.3, "nearest_neighbours_A": {"S": [2.21, 2.37], "Mo": [2.39, 2.4, 2.41, 2.46]}, "guest_hirshfeld_moment_muB": 0.73, "guest_bader_charge_e": 0.09, "largest_move_of_a_sheet_atom_A": 0.27, "cell_moment_muB": {"r²SCAN+rVV10": 2.0, "HSE06+rVV10": 2.0, "rev-vdW-DF2": 2.0, "RPBE": 2.0}, "highest_filled_and_lowest_empty_level_from_the_upper_vacuum_eV": {"r²SCAN+rVV10": [-5.47, -5.28], "HSE06+rVV10": [-5.81, -5.14]}, "energy_of_bending_the_sheet_alone_eV": 0.86}, "path": {"about": "From above to below, in r²SCAN+rVV10, without the finer mesh. Energies count from the landing from above, and the images' include the smearing's entropy.", "steps": [{"minimum_eV": 0.0, "height_A": 1.09, "nearest_neighbours_A": {"S": [2.16, 2.37, 2.37], "Mo": [2.48, 2.48, 2.58, 2.58]}}, {"hop": "climbed", "top_eV": 0.99, "images_height_A": [1.09, 0.85, 0.3, -0.45, -1.09], "images_eV": [0.0, 0.17, 0.99, 0.9, 0.0], "images_cell_moment_muB": [0.0, 0.0, 2.0, 2.0, 0.0]}, {"minimum_eV": 0.0, "height_A": -1.09, "nearest_neighbours_A": {"S": [2.16, 2.37, 2.37], "Mo": [2.48, 2.48, 2.58, 2.58]}}], "crosses_this_far_from_the_axis_A": 0.1, "higher_paths_tops_eV": [1.06, 1.06]}, "structures": {"about": "Cartesian positions in Å, from r²SCAN+rVV10, of the guest and of 24 of the sheet's atoms about its way.", "cell": [[16.932, 0.0, 0.0], [0.0, 20.971, 0.0], [0.0, 0.0, 17.0]], "empty": ["Mo 1.95 1.17 0.00", "S 0.56 2.29 1.57", "S 0.56 2.29 -1.57", "S -2.35 -3.32 1.53", "S -2.35 -3.32 -1.53", "S -4.81 -1.44 1.61", "S -4.81 -1.44 -1.61", "Mo -1.20 -1.83 0.00", "Mo -1.20 1.83 0.00", "S -2.35 3.32 1.53", "S -2.35 3.32 -1.53", "Mo -3.78 0.00 0.00", "S -1.87 0.00 1.51", "S -1.87 0.00 -1.51", "Mo 1.17 4.10 0.00", "S 3.65 1.44 1.61", "S 3.65 1.44 -1.61", "Mo 1.17 -4.10 0.00", "Mo 1.95 -1.17 0.00", "S 0.56 -2.29 1.58", "S 0.56 -2.29 -1.57", "S 3.65 -1.44 1.61", "S 3.65 -1.44 -1.61", "Mo 4.69 0.00 0.00"], "landing_from_above": ["Ni 0.10 0.00 1.14", "Mo 1.97 1.20 0.02", "S 0.54 2.27 1.65", "S 0.54 2.32 -1.52", "S -2.40 -3.37 1.57", "S -2.37 -3.35 -1.54", "S -4.85 -1.45 1.60", "S -4.81 -1.45 -1.62", "Mo -1.27 -1.91 0.06", "Mo -1.27 1.91 0.06", "S -2.40 3.37 1.57", "S -2.37 3.35 -1.54", "Mo -3.80 0.00 0.00", "S -2.00 0.00 1.62", "S -1.86 0.00 -1.42", "Mo 1.17 4.10 0.03", "S 3.68 1.45 1.60", "S 3.64 1.44 -1.64", "Mo 1.17 -4.10 0.03", "Mo 1.97 -1.20 0.02", "S 0.54 -2.27 1.65", "S 0.54 -2.32 -1.52", "S 3.68 -1.45 1.61", "S 3.64 -1.44 -1.64", "Mo 4.69 0.00 -0.02"], "top_of_the_path": ["Ni -0.10 -0.02 0.33", "Mo 1.97 1.26 -0.04", "S 0.58 2.39 1.56", "S 0.54 2.44 -1.57", "S -2.42 -3.47 1.59", "S -2.41 -3.46 -1.56", "S -4.81 -1.46 1.60", "S -4.77 -1.45 -1.61", "Mo -1.29 -2.08 0.03", "Mo -1.26 2.07 0.04", "S -2.40 3.46 1.59", "S -2.39 3.45 -1.56", "Mo -3.76 0.00 0.02", "S -1.91 0.00 1.60", "S -1.75 0.00 -1.37", "Mo 1.18 4.16 0.00", "S 3.67 1.46 1.57", "S 3.68 1.47 -1.66", "Mo 1.17 -4.16 0.01", "Mo 1.93 -1.23 -0.02", "S 0.55 -2.40 1.57", "S 0.53 -2.43 -1.56", "S 3.65 -1.46 1.58", "S 3.64 -1.47 -1.64", "Mo 4.68 0.00 -0.04"]}, "run_times": ["relaxation with r²SCAN+rVV10 in our DFT code (3 atoms): 6 s on 8 vCPUs (AMD EPYC).", "starting structures, relaxed by the learned potential PET-MAD-S 1.6 (120 atoms): 82 s on 4 vCPUs (AMD EPYC).", "relaxation with r²SCAN+rVV10 in our DFT code (120 atoms): 46 s on 16 vCPUs (AMD EPYC).", "r²SCAN+rVV10 relaxations in our DFT code, with searches for lower electronic states, 6 runs (120 to 121 atoms): 256 to 1,219 s each on 16 vCPUs (AMD EPYC, Intel Xeon).", "a search for resting places and paths, by the learned potential PET-MAD-S 1.6 (121 atoms): 825 s on 8 vCPUs (Intel Xeon).", "r²SCAN+rVV10 climbing elastic band in our DFT code, with a search for lower electronic states at its top, 4 runs (121 atoms): 5,573 to 9,746 s each on 16 vCPUs (AMD EPYC, Intel Xeon).", "single points in our DFT code, with searches for lower electronic states, by r²SCAN+rVV10, rev-vdW-DF2, RPBE, 3 runs (1 to 121 atoms): 107 to 3,074 s each on 16 vCPUs (AMD EPYC).", "HSE06+rVV10 single point in our DFT code, started from r²SCAN+rVV10's, with searches for lower electronic states, 4 runs (1 to 121 atoms): 30 to 206 s each on one H200.", "single points in our DFT code, with searches for lower electronic states, by r²SCAN+rVV10 (120 atoms): 815 s on 16 vCPUs (Intel Xeon).", "single points in our DFT code, with searches for lower electronic states, by r²SCAN+rVV10, rev-vdW-DF2, RPBE (120 atoms): 997 s on 32 vCPUs (AMD EPYC).", "r²SCAN+rVV10 relaxation of the solid metal in our DFT code (1 atoms): 8 s on 8 vCPUs (AMD EPYC)."]}